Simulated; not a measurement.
{"formula": "C10H8Dy2N4O14S", "space_group": "C2/c", "property": "point defect", "of": {"defect": "O vacancy", "site": ["O", "8f", 0.2385, 0.4012, 0.6809]}, "method": {"name": "HSE06 supercell at one k-point, with the atoms held where r²SCAN+rVV10 left them after a search in PBEsol, and corrected for its size", "program": "VASP 6.6.1, with our DFT code for the band gap and the permittivities, and pydefect 0.10.1 for the correction", "known_error": "Seven anion vacancies' levels were 0.5 eV from measured ones on average."}, "notes": ["Only the nearest neighbours are listed, so longer bonds may be left out.", "The remaining notes are on the crystal's structure and ground state.", "Dy is calculated as trivalent, with its 4f electrons held in the core, so their moment and levels are left out. Its PAW file is pslibrary's, regenerated with an added f projector that was set by agreement with VASP.", "The gap in r²SCAN+rVV10 is usually too narrow, but the 4f levels that are left out, above all Pr's and Tb's, can really lie inside a wide gap, and make the real one narrower still."], "caution": "Some of these results are doubtful; see the notes after them.", "values": {"host_band_gap_eV": 4.52, "stable_charges": [2, 0], "further_charges_may_be_stable": true, "transition_levels": [{"charges": "+2/0", "above_valence_band_eV": 1.86, "below_conduction_band_eV": 2.65}]}, "structure": {"cell": {"a": 20.935, "b": 6.584, "c": 12.869, "beta": 108.91}, "sites": [["Dy", "8f", 0.1474, 0.0662, 0.2858], ["C", "8f", 0.0823, 0.4764, 0.0876], ["C", "8f", 0.1261, 0.3894, 0.9596], ["C", "8f", 0.1322, 0.2323, 0.0337], ["C", "8f", 0.1543, 0.4241, 0.8696], ["C", "8f", 0.1646, 0.0318, 0.0446], ["O", "8f", 0.0413, 0.1101, 0.6999], ["O", "8f", 0.0493, 0.1426, 0.333], ["O", "8f", 0.1599, 0.3958, 0.3424], ["O", "8f", 0.173, 0.2744, 0.8255], ["O", "8f", 0.169, 0.0627, 0.633], ["O", "8f", 0.186, 0.041, 0.4728], ["O", "8f", 0.2385, 0.4012, 0.6809], ["N", "8f", 0.0939, 0.4591, 0.4961], ["N", "8f", 0.1054, 0.2897, 0.1134], ["H", "8f", 0.058, 0.4297, 0.6327], ["H", "8f", 0.0795, 0.3244, 0.4563], ["H", "8f", 0.2203, 0.4089, 0.7416], ["H", "8f", 0.2154, 0.2785, 0.6426], ["S", "4e", 0, 0.013, 0.25]], "relaxed_in": "r²SCAN+rVV10", "starting_structure": "a measured one from the Crystallography Open Database"}, "ground_state": {"method": "r²SCAN+rVV10", "program": "our DFT code", "energy_above_hull_meV_per_atom": 103, "magnetic_order_without_4f_moments": "none"}, "notes_on_the_results": {"notes": ["Charges from +4 to 0 were calculated, in a supercell of 156 atoms whose images lie 11.0 Å apart. There, at one mean-value k-point, away from Γ, VASP relaxed 16 defect structures with PBEsol, and then, with r²SCAN+rVV10, the best at each charge that the defect held. A relaxation stops, often at its first step in the second functional, once it is predicted to gain under 4 meV more in the first or 8 meV in the second, and that gain is counted. One that runs out of steps may have up to 50 meV left. The size correction (after Kumagai and Oba) uses a static permittivity of 4.7 to 6.1 by axis. Of two sites it is on the one that is lowest at a charge of +2, by 1.52 eV in PBEsol. Its other charges were started only there, and on another site its levels may differ. Of the seven sites that O has, only three were calculated.", "VASP then ran HSE06 on three of the defect's structures and on the perfect cell, with the atoms held. Those are the states that were stable in r²SCAN or might become so, and the hybrid hasn't tested any other charge. The valence-band top is the perfect cell's highest level, moved by r²SCAN's step from its k-point to the true top, and the gap of 4.5 eV is HSE06's by our DFT code. The 4f electrons of Dy are held in the core, so any band edge, level or trapping that they would bring is left out.", "As the Fermi level rises through the gap, the defect's charge goes from +2 to 0. (+2/0) lies 1.86 eV above the valence-band top and 2.65 eV below the conduction-band bottom. It takes more than one electron at once (negative U), and there the charge +1 lies 0.99 eV higher. No negative state was found to be stable in the gap.", "Counting from the valence-band top, the study from r²SCAN+rVV10's energies, in the same gap, has (+2/0) at 1.75 eV.", "At a charge of +2, one H atom nearby moves 1.0 Å away from the site, and then has 1 O at 1.01 Å, while one other H atom moves 0.7 Å away from the site, and 4 atoms have between them formed 2 H–O bonds of 0.97 to 1.01 Å. At a charge of 0, one H atom nearby moves 1.1 Å, into the empty site, and then has 1 H at 0.76 Å, while one other H atom moves 0.7 Å towards the site.", "At a charge of 0, HSE06 leaves a force of 0.7 eV/Å, net of any in the perfect cell, on an atom, so that state might gain up to some tenths of an eV by relaxing.", "It didn't settle on every site, so a lower one may have been missed. No run was made at a negative charge, since the search stops where PBEsol shows no level of the defect's own for more electrons, so such a state isn't ruled out. Not every starting structure settled in the search for a distortion that traps an electron at a charge of +2, so a lower state at a charge of +1 may have been missed.", "HSE06 often makes so wide a gap too narrow, by a few tenths of an eV or, in the widest, by over 2 eV, so levels may lie further from one edge or both than is given, and one just inside the true gap may be missed."]}, "run_times": {"this_property": ["Our DFT code, r²SCAN single point, 2 runs (78 atoms): 14 s (16 k-points) and 15 s (60 k-points) on 16 vCPUs.", "Our DFT code, r²SCAN single point with band energies, 3 runs (78 atoms): from 14 s (16 k-points, bands at 5 k-points) to 19 s (30 k-points, bands at 4 k-points) on 16 vCPUs, summing to 52 s.", "Our DFT code, HSE06 single point with band energies (78 atoms, 9 k-points, bands at 1 k-point): 4.7 min on 32 vCPUs (Intel Xeon).", "Our DFT code, r²SCAN DFPT Γ-point phonons, permittivity and Born charges with their ground state (78 atoms, 16 k-points): 2.7 h on 16 vCPUs (AMD EPYC).", "pydefect, finite-size charge corrections, 23 runs: 2 to 9 s each on 4 vCPUs, summing to 68 s.", "Its runs, timed or not, include those on the perfect crystal, and the semilocal search for the defect's structures."]}}